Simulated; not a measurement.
{"formula": "NaBa3Gd3Si6O20", "space_group": "Ama2", "property": "effective masses", "method": {"name": "r²SCAN without spin–orbit coupling or phonons, as the bare bands' conductivity masses, averaged over each edge's carriers at 300 K", "program": "The DFT code and BoltzTraP2 26.3.1"}, "notes": ["A carrier's mass is the harmonic mean over directions.", "The distance to the next band is the least at one k-point, among the states within 0.1 eV of the edge.", "Spin–orbit coupling on its heavy atoms can change the masses markedly.", "The moments are held in their order, which a real crystal may have lost at 300 K. Another order, even of nearly the same energy, can halve or double a heavy mass.", "Values are capped at 50 mₑ. A heavier mass is only rough, and the interpolation's noise can make it far too light.", "Coordinates of k are in the reciprocal axes of the conventional cell.", "The remaining notes are on the crystal's structure and ground state.", "The gap in r²SCAN is typically 20 to 30% too narrow, by our tests.", "r²SCAN can choose the wrong magnetic order, or give one to a crystal that really has none."], "caution": "Some of these results are doubtful; see the notes after them.", "values": {"electron_mass_mₑ": "over 50", "electron_masses_by_direction_mₑ": {"along c": "over 50", "along b": "over 50", "along a": "over 50"}, "electron_density_of_states_mass_mₑ": 25, "effective_density_of_conduction_states_at_300_K_per_cm3": 3.1e+21, "conduction_bottom_at": "zone-boundary point k = (0.5, 0.5, 0.5)", "distance_to_the_next_conduction_band_of_its_spin_eV": 0.01, "hole_mass_mₑ": 42, "hole_masses_by_direction_mₑ": {"along c": 18, "along b": "over 50", "along a": "over 50"}, "hole_density_of_states_mass_mₑ": 14, "effective_density_of_valence_states_at_300_K_per_cm3": 1.3e+21, "valence_top_at": "zone-boundary point k = (0, 0.5, 0.5)", "distance_to_the_next_valence_band_of_its_spin_eV": 0.01}, "structure": {"cell": {"a": 14.76, "b": 23.902, "c": 5.546}, "sites": [["Na", "4b", 0.25, 0.1116, 0], ["Ba", "4b", 0.25, 0.4185, 0.0719], ["Ba", "8c", 0.1135, 0.2565, 0.0719], ["Gd", "4a", 0, 0, 0.6474], ["Gd", "8c", 0.0311, 0.3899, 0.6462], ["Si", "4b", 0.25, 0.189, 0.5502], ["Si", "4b", 0.25, 0.3198, 0.6028], ["Si", "8c", 0.057, 0.1506, 0.6069], ["Si", "8c", 0.1397, 0.4999, 0.5828], ["O", "4b", 0.25, 0.0137, 0.0848], ["O", "4b", 0.25, 0.1894, 0.2647], ["O", "4b", 0.25, 0.2513, 0.6787], ["O", "4b", 0.25, 0.3229, 0.3136], ["O", "8c", 0.001, 0.1718, 0.8401], ["O", "8c", 0.0319, 0.1889, 0.3744], ["O", "8c", 0.0336, 0.0882, 0.517], ["O", "8c", 0.0858, 0.0549, -0.0032], ["O", "8c", 0.1085, 0.4738, 0.8393], ["O", "8c", 0.1163, 0.4516, 0.3823], ["O", "8c", 0.162, 0.3452, 0.7413], ["O", "8c", 0.165, 0.157, 0.6803]], "relaxed_in": "r²SCAN", "starting_structure": "a calculated one from the Materials Project"}, "ground_state": {"method": "r²SCAN", "program": "dft", "energy_above_hull_meV_per_atom": 0, "magnetic_order": "antiferromagnetic", "kind_of_order_is_decided_in_this_method": false}, "notes_on_the_results": {"notes": ["The conduction band comes within 0.02 eV of its bottom at the zone-boundary point k = (0, 0.5, 0.5) too.", "Electrons, whose edge lies at the zone-boundary point k = (0.5, 0.5, 0.5): 940 mₑ along c, 11000 along b and 14000 along a, with a harmonic mean of 2400. Their band comes within 0.02 eV of that edge at the zone-boundary point k = (0, 0.5, 0.5), where the gap counts as direct. Their density-of-states mass, with all bands and valleys, is 24.7 mₑ. At the edge's own wavevector, the next band of its spin lies 0.02 eV higher. Among the states within 0.1 eV of the edge, that vertical distance falls to about 0.01 eV.", "Holes, whose edge lies at the zone-boundary point k = (0, 0.5, 0.5): 17.7 mₑ along c, 130 along b and 140 along a, with a harmonic mean of 42.0. Their density-of-states mass, with all bands and valleys, is 13.9 mₑ. At the edge's own wavevector, the next band of its spin lies 0.03 eV lower. Among the states within 0.1 eV of the edge, that vertical distance falls to about 0.01 eV.", "HSE06 puts the conduction bottom at Γ, so the electrons' masses may differ from these.", "The conduction bottom is probably gadolinium's empty 4f level, as it chiefly was in 161 of the 162 similar crystals with such heavy electrons whose edges we analysed. The electrons' masses then depend strongly on where that level falls, and in one repeat a second code's was nearly three times as heavy.", "The remaining notes are on the crystal's structure and ground state.", "The magnetic order is undecided, since the lowest states are too close to rank with confidence."], "on_the_method": {"known_error": "We have no test on magnets or on bands as narrow as its electrons' and holes', whose masses depend strongly on the functional, and whose real carriers often hop as small polarons."}}, "run_times": {"this_property": ["r²SCAN single point with band energies, 9 runs (66 atoms, 40 k-points, spin-polarised): from 92 s (bands at 2 k-points) to 8.7 min (bands at 108 k-points) on 16 vCPUs (AMD EPYC), summing to 50 min.", "BoltzTraP2, band interpolation and Boltzmann transport (66 atoms, 82 bands, 48 irreducible k-points): 9 s on 4 vCPUs (Intel Xeon).", "Together these used 13 vCPU-hours."]}}